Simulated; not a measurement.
{"formula": "YNiZnGe2", "space_group": "I-4m2", "property": "Bader charges", "method": {"name": "r²SCAN, with Bader's analysis of the density", "program": "our DFT code", "known_error": "In our tests on over 100 crystals, our DFT code's and VASP's mean charges of an element differed by 0.01 e in the median, and by about 0.3 e at most, in perchlorates, where our DFT code's match a calculation with all the electrons."}, "notes": ["A Bader charge is not an oxidation state: in a salt it's usually smaller, and in an alloy it also counts how the atoms share the space.", "Our own script averages the atoms' charges, and gives any maximum of the density on a bond between two like atoms of a non-metal or metalloid to those atoms.", "Electrons between the atoms, as in an electride, count as an atom's unless the density has a maximum there."], "structure": {"cell": {"a": 4.012, "c": 10.41}, "sites": [["Y", "2a", 0, 0, 0], ["Ni", "2c", 0, 0.5, 0.25], ["Zn", "2d", 0, 0.5, 0.75], ["Ge", "4e", 0, 0, 0.3814]], "relaxed_in": "r²SCAN", "starting_structure": "a calculated one from the Alexandria database"}, "values": {"mean_charges_e": {"Y": 1.68, "Ni": -0.33, "Zn": 0.18, "Ge": -0.76}, "mean_basin_volumes_Å3": {"Y": 15.7, "Ni": 14.8, "Zn": 13.5, "Ge": 19.9}}, "ground_state": {"method": "r²SCAN", "program": "our DFT code", "energy_above_hull_meV_per_atom": 22, "magnetic_order": "none"}, "run_times": {"this_property": ["Our DFT code, r²SCAN single point with Bader charges (5 atoms, 1,125 k-points): 25 s on 4 vCPUs (AMD EPYC)."]}}